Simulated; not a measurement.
{"formula": "Na3OCl", "space_group": "Pm-3m", "property": "point defect", "of": {"defect": "O vacancy"}, "method": {"name": "DD-RSH-CAM supercell at one k-point, with the atoms held where r²SCAN left them after a search in PBEsol, and corrected for its size", "program": "VASP 6.6.1, with our DFT code for the band gap and the permittivities, and pydefect 0.10.1 for the correction", "known_error": "Seven anion vacancies' levels were 0.2 eV from measured ones on average."}, "notes": ["Charges from +2 to 0 were calculated, in a supercell of 50 atoms whose images lie 10.0 Å apart. There, at one mean-value k-point, away from Γ, VASP relaxed six defect structures with PBEsol, and then, with r²SCAN, the best at each charge that the defect held. A relaxation stops, often at its first step in the second functional, once it is predicted to gain under 4 meV more in the first or 8 meV in the second, and that gain is counted. One that runs out of steps may have up to 50 meV left. The size correction (after Kumagai and Oba) uses a static permittivity of 14.5.", "In our tests on nine oxides of Zn, Cd or main-group metals, DD-RSH-CAM's gap was always wider than the measured one, by 0.7 eV on average. So this gap may be too wide, and levels may lie nearer one edge or both than is given.", "The remaining notes are on the crystal's structure and ground state.", "The gap in r²SCAN is typically 20 to 30% too narrow, by our tests."], "caution": "Some of these results are doubtful; see the notes after them.", "values": {"host_band_gap_eV": 5.98, "stable_charges": [2, 1, 0], "further_charges_may_be_stable": true, "transition_levels": [{"charges": "+2/+1", "above_valence_band_eV": 3.56, "below_conduction_band_eV": 2.42}, {"charges": "+1/0", "above_valence_band_eV": 4.33, "below_conduction_band_eV": 1.65}]}, "structure": {"cell": {"a": 4.466}, "sites": [["Na", "3c", 0, 0.5, 0.5], ["O", "1b", 0.5, 0.5, 0.5], ["Cl", "1a", 0, 0, 0]], "relaxed_in": "r²SCAN", "starting_structure": "a measured one from the Crystallography Open Database"}, "ground_state": {"method": "r²SCAN", "program": "our DFT code", "energy_above_hull_meV_per_atom": 7, "magnetic_order": "none"}, "notes_on_the_results": {"notes": ["VASP then ran DD-RSH-CAM on three of the defect's structures and on the perfect cell, with the atoms held. Those are the states that were stable in r²SCAN or might become so, and the hybrid hasn't tested any other charge. The valence-band top is the perfect cell's highest level, moved by r²SCAN's step from its k-point to the true top, and the gap of 6.0 eV is DD-RSH-CAM's by our DFT code. DD-RSH-CAM's share of exact exchange falls from 100% at short range to 38% at long range, which is the inverse of the crystal's electronic permittivity, and is half way between at 0.4 Å.", "As the Fermi level rises through the gap, the defect's charge goes from +2 to +1, then 0. (+2/+1) lies 3.56 eV above the valence-band top and 2.42 eV below the conduction-band bottom. (+1/0) lies 4.33 eV above the valence-band top and 1.65 eV below the conduction-band bottom. No negative state was found to be stable in the gap.", "Counting from the valence-band top, the study from r²SCAN's energies, in HSE06's gap of 3.6 eV, has (+2/+1) at 1.84 eV; (+1/0) at 2.78 eV. That puts (+2/+1) 1.74 eV and (+1/0) 0.80 eV below HSE06's conduction-band bottom.", "At a charge of +2, its 6 nearest Na (at first 2.23 Å away) move about 0.2 Å outwards. At a charge of +1, with one unpaired electron, its 6 nearest Na (at first 2.23 Å away) move about 0.1 Å outwards. At a charge of 0, its 6 nearest Na (at first 2.23 Å away) move about 0.05 Å outwards.", "No run was made at a negative charge, since the search stops where PBEsol shows no level of the defect's own for more electrons, so such a state isn't ruled out.", "Another form of this crystal is 3 meV per atom lower, so this one may be unstable to a distortion that this supercell can't hold."]}, "run_times": {"this_property": ["Our DFT code, r²SCAN DFPT permittivity and Born charges with their ground state (5 atoms, 256 k-points, further k-points of its own for the field's response): 10 s on 4 vCPUs (AMD EPYC).", "Our DFT code, RPA@r²SCAN dielectric matrix at one q-point with its ground state (5 atoms, 4 k-points, 800 empty bands, 150 eV screening cutoff): 7 s on 4 vCPUs (Intel Xeon).", "Our DFT code, DD-RSH-CAM single point (5 atoms, 5×5×5 k-mesh): 4 s on 16 vCPUs (AMD EPYC).", "Our DFT code, DD-RSH-CAM's screened stand-in single point with band energies (5 atoms, 5×5×5 k-mesh, bands at 2 k-points): 8 s on 16 vCPUs (AMD EPYC).", "Our DFT code, r²SCAN single point, 2 runs (5 atoms): 3 s (500 k-points) and 4 s (5×5×5 k-mesh) on 4 vCPUs (Intel Xeon).", "Our DFT code, HSE06 single point with band energies (5 atoms, 5×5×5 k-mesh, bands at 2 k-points): 6 s on 16 vCPUs (AMD EPYC).", "Our DFT code, r²SCAN single point with band energies (5 atoms, 256 k-points, bands at 4 k-points): 5 s on 4 vCPUs (Intel Xeon).", "Our DFT code, r²SCAN DFPT Γ-point phonons, permittivity and Born charges with their ground state (5 atoms, 256 k-points, further k-points of its own for the field's response): 31 s on 4 vCPUs (AMD EPYC).", "pydefect, finite-size charge corrections, 8 runs: 1 to 2 s each on 4 vCPUs (AMD EPYC), summing to 14 s.", "Its runs, timed or not, include those on the perfect crystal, and the semilocal search for the defect's structures."]}}